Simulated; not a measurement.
{"formula": "MoMnPt2", "space_group": "P4/mmm", "property": "plasma frequency and Fermi velocity", "method": {"name": "r²SCAN", "program": "The DFT code and BoltzTraP2 26.3.1", "known_error": "In our tests on 28 metals, its plasma frequencies missed the measured ones by 13% in the median and were mostly too high, most of all in the magnets Fe and FeSn, at 1.7 and 2.6 times the measured."}, "notes": ["BoltzTraP2 interpolated the bands from 405 irreducible k-points. The sums over the Fermi surface are at 300 K, without spin–orbit coupling. The plasma frequency is Drude's, unscreened. All electrons are taken to have one mean free path λ, which isn't calculated. Correlations that make electrons heavier are left out.", "These are the figures of the magnetic order that is given, and can change much with that order.", "The remaining notes are on the crystal's structure and ground state.", "r²SCAN can give a metal moments that are too large, or that the real one lacks, and can choose the wrong order."], "values": {"plasma_frequency_eV": 3.06, "rms_fermi_velocity_1e5_m_per_s": 3.73, "resistivity_times_mean_free_path_1e-16_ohm_m2": 22.0, "lowest_plasma_frequency_eV": 2.02, "highest_plasma_frequency_eV": 3.47, "resistivity_times_mean_free_path_along_best_axis_1e-16_ohm_m2": 17.3, "resistivity_times_mean_free_path_along_worst_axis_1e-16_ohm_m2": 48.3}, "structure": {"cell": {"a": 2.765, "c": 7.82}, "sites": [["Mo", "1a", 0, 0, 0], ["Mn", "1b", 0, 0, 0.5], ["Pt", "2h", 0.5, 0.5, 0.2537]], "relaxed_in": "r²SCAN", "starting_structure": "a calculated one from the Alexandria database"}, "ground_state": {"method": "r²SCAN", "program": "dft", "energy_above_hull_meV_per_atom": 40, "magnetic_order": "antiferromagnetic"}, "notes_on_the_results": {"notes": ["The plasma frequency is 3.47 eV in the ab plane and 2.02 along c, with a root mean square of 3.06. On their own k-mesh, these sums have 0.38 states per eV and atom at the Fermi level.", "The resistivity times λ is 17.3 × 10⁻¹⁶ Ω m² in the ab plane and 48.3 along c, with a harmonic mean of 22.0."]}, "run_times": {"this_property": ["r²SCAN single point with band energies, 5 runs (8 atoms, 810 k-points, spin-polarised): from 8 s (bands at 72 k-points) to 33 s (bands at 320 k-points) on 16 vCPUs (AMD EPYC), summing to 95 s.", "BoltzTraP2, band interpolation and Boltzmann transport, 3 runs (8 atoms, 12 bands): from 5 s (72 irreducible k-points) to 6 s (405 irreducible k-points) on 4 vCPUs (AMD EPYC), summing to 17 s.", "Together these used 26 vCPU-minutes."]}}